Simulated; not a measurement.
{"material": "amorphous Ga₂₃Te₇₇", "nominal_atomic_percent": {"Ga": 23.0, "Te": 77.0}, "how_its_cells_were_made": "A learned potential (a NEP) cooled 6 melts of about 100 atoms (starting temperature 1200 K) at 0.7 K/ps, under 0.3 GPa, and another, PET-MAD, annealed them. VASP, in r²SCAN+rVV10 without spin, then relaxed each glass's atoms and volume at 0 K. The melts were cooled under a load, which was chosen to bring six trial glasses near their measured densities. So fast a quench leaves more disorder than a real glass has, and the composition may really crystallise or unmix.", "cells": 6, "density": {"method": "The volume that VASP's r²SCAN+rVV10 gave after the learned potential's quench.", "known_error": "It was about 4% under the measured density in 32 chalcogenide glasses and films.", "g_per_cm3": 5.46}, "thermal_conductivity": {"method": "Calculated by the harmonic theory of Allen and Feldman, in r²SCAN+rVV10 without spin, by our plane-wave PAW DFT code. That relaxed each cell's atoms again at its volume, to 0.003 eV/Å, and found its force constants by perturbation theory, at 420 eV and Γ. They were interpolated to 4×4×4 wavevectors. The long-ranged forces of the Born charges are left out in every cell, where the filled and empty levels at that k-point, which may be a defect's, lie within 0.5 eV, and the levels there are smeared by 0.05 eV. A mode's diffusivity sums its couplings to the others by the heat flux, and we gave that sum's delta function a Gaussian's standard deviation of 0.27 to 0.3 meV, which is four spacings of the lower half of the modes. The modes have Bose–Einstein statistics, and the structure is frozen at every temperature. Anharmonicity, the long free paths of sound waves, any electrons' heat and a film's interfaces are left out.", "known_error": "It usually reads low, and it failed its check on changes. For about 35 chalcogenide glasses and films at room temperature, it gave a median of about 0.75 of the measured value, and 0.6 to 1.15 for eight in ten. Most bulk selenides read about 0.7, as did Ge₂Sb₂Te₅, the best-measured film, while one laboratory's films and two Te-rich glasses mostly read high. It followed the changes among bulk Ge–Ga–Se glasses, but among like tellurides it did worse than assuming none. Other temperatures are unchecked, and many such glasses soften or crystallise below 600 K.", "numerical_tests": "In tests on about ten chalcogenide cells, another k-point moved the value at 300 K by up to 4%, and the recommended 500 eV by about 1% at most. Leaving out the Born charges' forces lowered it by 2 to 6%. VASP's force constants, with our own sum, gave 7% more in one cell. Twice the atoms moved GeSe₂'s by −1 ± 3%.", "at_300_k_w_per_m_k": 0.121, "its_standard_error_over_the_cells": 0.004, "by_cell_at_300_k_w_per_m_k": {"1": 0.112, "2": 0.126, "3": 0.138, "4": 0.118, "5": 0.112, "6": 0.121}, "thermal_diffusivity_at_300_k_mm2_per_s": 0.105, "by_temperature_w_per_m_k": {"100 K": 0.114, "150 K": 0.118, "200 K": 0.12, "250 K": 0.121, "300 K": 0.121, "400 K": 0.122, "500 K": 0.122, "600 K": 0.122}}, "minimum_thermal_conductivity": {"method": "Cahill and Pohl's formula, for comparison, with the speeds of sound from Voigt's averages of VASP's r²SCAN+rVV10 elastic constants. For those a learned potential proposed how the ions follow a strain.", "known_error": "It reads high. For about 35 chalcogenides, the value at 300 K was a median 1.3 times the measured one, and 1.1 to 2.1 for eight in ten. Such cells' Young's moduli average about 14% under the measured ones, so the speeds are probably a little low.", "longitudinal_and_transverse_speeds_km_per_s": [2.28, 1.27], "at_300_k_w_per_m_k": 0.25, "at_high_temperature_w_per_m_k": 0.25}, "thermodynamics": {"method": "Our harmonic sums over the same r²SCAN+rVV10 modes of our DFT code, at constant volume.", "known_error": "They weren't checked against measurements. They leave out anharmonicity, expansion, the glass transition and the configurational entropy.", "heat_capacity_j_per_g_k": {"100 K": 0.175, "150 K": 0.196, "200 K": 0.205, "250 K": 0.209, "300 K": 0.212, "400 K": 0.215, "500 K": 0.216, "600 K": 0.217}, "vibrational_entropy_at_300_k_j_per_k_and_mole_of_atoms": 47.3, "zero_point_energy_mev_per_atom": 19.8}, "vibrations": {"method": "Our sums over the same harmonic r²SCAN+rVV10 modes and Allen–Feldman diffusivities of our DFT code, with the cells pooled. A participation ratio is 1 where all atoms share a mode's energy equally.", "known_error": "They weren't checked against measurements. In four cells of various glasses, VASP's wavenumbers agreed within about 5 cm⁻¹ (root mean square). So small a cell describes the lowest band poorly, and overstates a localised mode's participation ratio.", "columns": ["per cent of the modes", "their mean diffusivity in mm²/s", "per cent of the conductivity at 300 K", "their mean participation ratio at Γ"], "by_wavenumber_per_cm": {"0 to 20": [3.0, 0.464, 13.7, 0.34], "20 to 40": [11.2, 0.248, 27.2, 0.43], "40 to 60": [15.0, 0.174, 25.6, 0.47], "60 to 80": [16.0, 0.124, 19.3, 0.47], "80 to 100": [9.5, 0.071, 6.5, 0.33], "100 to 120": [6.6, 0.032, 2.0, 0.16], "120 to 140": [8.4, 0.029, 2.4, 0.19], "140 to 160": [5.8, 0.014, 0.8, 0.09], "160 to 180": [6.9, 0.013, 0.8, 0.09], "180 to 200": [6.3, 0.012, 0.7, 0.08], "200 to 220": [6.5, 0.015, 0.9, 0.09], "220 to 240": [4.3, 0.006, 0.2, 0.05], "240 to 260": [0.7, 0.001, 0.0, 0.03], "260 to 280": [0.1, 0.0, 0.0, 0.02]}}, "run_times": ["r²SCAN+rVV10 relaxation, perturbation theory and Allen–Feldman sums in our DFT code, 6 runs (97 to 103 atoms): 4,560 to 5,606 s each on 16 vCPUs (AMD EPYC)."]}